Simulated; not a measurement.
{"formula": "Ba3SrTe4", "space_group": "Cmmm", "property": "lattice thermal conductivity", "of": {"temperature_K": 600}, "method": {"name": "the phonons' Boltzmann equation with three-phonon, four-phonon and isotope scattering, and wave-like tunnelling between branches, on forces from r²SCAN+rVV10", "program": "The DFT code, phono3py 4.13 and FourPhonon 1.3, with our own scripts for the force constants", "known_error": "In our test of r²SCAN near 300 K on 44 crystals that are bonded in three dimensions, it lay typically 13% above single crystals' measured values and 50% above polycrystals', and one in ten was off by a factor of 2."}, "notes": ["Ba and Sr are ordered here on sites with like surroundings, over which a real sample may mix them at random. The conductivity is the ordered model's. Scattering by disorder is left out, so the disordered alloy's may be several times lower, above all where it mixes unlike masses.", "The conductivity is a mean over directions, for the perfect lattice as it is at 0 K, whether or not that survives to this temperature.", "The force constants were fitted to the forces in 140 randomly displaced supercells, with Born charges found by perturbation theory with r²SCAN.", "The strongest bonds set the cubic forces' share, which says little of a loosely held atom.", "The carriers' medians are weighted by the heat that each mode carries, and that of the free path needn't be the product of the other two. These medians follow whichever modes still carry the heat, so more scattering can raise them.", "Branches are counted from the lowest at each wavevector.", "The phonons' mesh has 1,530 wavevectors, and a listed mode's share of the heat is that of all its equivalent wavevectors together. The modes nearest Γ also stand for the longer waves that the mesh misses, so their shares, and those of the lowest frequencies, depend on the mesh. The four-phonon rates are sampled at random, so the lifetime and share of a mode that is scattered mostly that way can be far off.", "Tunnelling between branches is in the conductivity, and is left out of the shares of the heat and of the medians.", "An element's sites are numbered in the order in which the structure lists them.", "Wavevectors q are in the reciprocal axes of the conventional cell. After ≡ comes the shortest equivalent one.", "The values leave out spin–orbit coupling.", "The remaining notes are on the crystal's structure and ground state.", "The gap in r²SCAN+rVV10 is typically 20 to 30% too narrow, by our tests.", "With spin–orbit coupling a gap in r²SCAN+rVV10 is usually too narrow, so it needn't be nearer the real one than the gap without."], "values": {"conductivity_W_per_m_K": 2.8, "conductivity_by_axis_W_per_m_K": {"a": 2.8, "b": 2.6, "c": 3.0}, "isotopically_pure_conductivity_W_per_m_K": 2.8, "conductivity_in_100_nm_grains_W_per_m_K": 2.2, "conductivity_by_axis_within_one_100_nm_grain_W_per_m_K": {"a": 2.2, "b": 2.0, "c": 2.3}, "frequency_below_which_heat_is_carried_in_100_nm_grains_cm-1": {"50%": 49, "90%": 81}, "percent_of_heat_by_the_lowest_three_branches_in_100_nm_grains": 52, "lattice_thermal_diffusivity_mm2_per_s": 2.8, "isochoric_heat_capacity_MJ_per_m3_K": 0.99, "heat_carriers": {"median_free_path_nm": 16, "median_speed_km_per_s": 1.6, "median_lifetime_ps": 8.5, "percent_of_heat_capacity_that_carries_half_the_heat": 5.8}, "frequency_below_which_heat_is_carried_cm-1": {"50%": 44, "90%": 78}, "percent_of_heat_by_frequency_cm-1": {"0 to 10": 8, "10 to 20": 10, "20 to 30": 12, "30 to 40": 13, "40 to 50": 17, "50 to 60": 14, "60 to 70": 9, "70 to 80": 8, "80 to 90": 5, "over 90": 4}, "percent_of_heat_by_branch": {"1": 28, "2": 18, "3": 15, "4": 7, "5": 6, "6": 4, "7 to 24": 23}, "modes_that_carry_the_most_heat": [{"branch": 1, "at": "q = (1/9, 1/5, 1/17)", "equivalent_wavevectors": 8, "frequency_cm-1": 11, "speed_km_per_s": 1.6, "lifetime_ps": 180, "percent_of_heat": 1.6}, {"branch": 1, "at": "q = (1/9, 0, 0)", "equivalent_wavevectors": 2, "frequency_cm-1": 6, "speed_km_per_s": 1.6, "lifetime_ps": 560, "percent_of_heat": 1.4}, {"branch": 2, "at": "q = (0, 1/5, 0)", "equivalent_wavevectors": 2, "frequency_cm-1": 8, "speed_km_per_s": 1.5, "lifetime_ps": 400, "percent_of_heat": 1.4}, {"branch": 1, "at": "q = (0, 0, 1/17)", "equivalent_wavevectors": 2, "frequency_cm-1": 6, "speed_km_per_s": 1.6, "lifetime_ps": 480, "percent_of_heat": 1.3}, {"branch": 1, "at": "q = (0, 1/5, 0)", "equivalent_wavevectors": 2, "frequency_cm-1": 7, "speed_km_per_s": 1.5, "lifetime_ps": 390, "percent_of_heat": 1.3}, {"branch": 1, "at": "q = (1/9, 0, 1/17)", "equivalent_wavevectors": 4, "frequency_cm-1": 8, "speed_km_per_s": 1.5, "lifetime_ps": 290, "percent_of_heat": 1.3}, {"branch": 2, "at": "q = (1/9, 0, 1/17)", "equivalent_wavevectors": 4, "frequency_cm-1": 9, "speed_km_per_s": 1.5, "lifetime_ps": 280, "percent_of_heat": 1.2}, {"branch": 1, "at": "q = (1/9, 2/5, 1/17)", "equivalent_wavevectors": 8, "frequency_cm-1": 17, "speed_km_per_s": 1.5, "lifetime_ps": 100, "percent_of_heat": 0.7}], "heat_capacity_weighted_anharmonic_linewidth_percent_of_frequency": 2.6, "that_linewidth_without_four_phonon_scattering_percent": 1.2, "cubic_forces_at_classical_thermal_displacements_percent_of_harmonic": 29, "four_phonon_percent_of_heat_carrying_phonons_scattering": 22, "tunnelling_percent_of_conductivity": 8}, "structure": {"cell": {"a": 9.805, "b": 13.864, "c": 4.901}, "sites": [["Ba", "2a", 0, 0, 0], ["Ba", "4f", 0.25, 0.25, 0.5], ["Sr", "2b", 0.5, 0, 0], ["Te", "4h", 0.2585, 0, 0.5], ["Te", "4i", 0, 0.2543, 0]], "relaxed_in": "r²SCAN+rVV10", "starting_structure": "a calculated one from the Alexandria database"}, "ground_state": {"method": "r²SCAN+rVV10", "program": "dft", "energy_above_hull_meV_per_atom": 9, "magnetic_order": "none"}, "notes_on_the_results": {"notes": ["The conductivity would be 45% higher without four-phonon scattering, and 2% lower in the relaxation-time approximation. The rise without four-phonon scattering is more than those collisions' share suggests, partly since it rests on modes with little other scattering, which are sampled coarsely.", "Our own correction for the longest sound waves, which phono3py's mesh samples poorly, gives 5% of the conductivity.", "The grains' walls are taken to scatter every phonon. The conductivity in grains includes 0.22 W/(m K) of tunnelling, which was calculated again with the walls' scattering added to the modes' widths. The values by axis within one grain include tunnelling.", "Tunnelling isn't calculated again for the mean values without four-phonon scattering and with one isotope of each element, but is held at 0.22 W/(m K).", "By the fitted force constants, the lowest optical mode at Γ is 43 cm⁻¹, moving the atoms mostly along c, with 53% of its kinetic energy on Te (31% on Te1 and 22% on Te2) and 40% on Ba (25% on Ba2 and 15% on Ba1); and the lowest mode of the waves that double the cell, at the zone-boundary point q = (1, 0, 0) ≡ (0, 1, 0), is 31 cm⁻¹, moving the atoms mostly along a, with 53% of its kinetic energy on Ba (53% on Ba2) and 47% on Te (47% on Te2). Under 40 cm⁻¹ the fit can be off by tens of cm⁻¹, and can hide a weak instability. A mode can be low because its atoms are heavy, so these shares needn't show which atom is held most loosely.", "A separate calculation of its harmonic spectrum, by frozen waves, found no imaginary mode at its own wavevectors."]}, "run_times": {"this_property": ["Drawing of randomly displaced supercells: 1 s on 4 vCPUs (AMD EPYC).", "r²SCAN+rVV10 single point, 110 runs: from 6 s (24 atoms, 2×2×2 k-mesh) to 25 s (40 atoms, 2×2×2 k-mesh) on 16 vCPUs (AMD EPYC), summing to 22 min.", "r²SCAN+rVV10 single point, 34 runs (32 atoms, 4 k-points): 25 to 31 s each on 4 vCPUs (AMD EPYC), summing to 16 min.", "r²SCAN DFPT permittivity and Born charges with their ground state (8 atoms, 54 k-points, further k-points of its own for the field's response): 26 s on 16 vCPUs (AMD EPYC).", "phono3py and FourPhonon, phonon Boltzmann transport with three-phonon scattering and randomly sampled four-phonon processes, after a fit of force constants to given forces (8 atoms, 1,530 three-phonon q-points): 3.8 min on 16 vCPUs (AMD EPYC).", "Together these used 8.0 vCPU-hours."]}}